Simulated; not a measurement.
{"formula": "La5Au", "space_group": "P4/mmm", "property": "a calculation that gave no result", "of": {"calculation": "a Mössbauer calculation", "settings": {"element": "Au"}}, "method": {"name": "a Mössbauer calculation, for the crystal as relaxed in r²SCAN", "program": "dft"}, "notes": ["The remaining notes are on the crystal's structure and ground state.", "r²SCAN can give a metal moments that are too large, or that the real one lacks, and can choose the wrong order."], "structure": {"cell": {"a": 3.823, "c": 14.206}, "sites": [["La", "1a", 0, 0, 0], ["La", "2g", 0, 0, 0.3729], ["La", "2h", 0.5, 0.5, 0.1838], ["Au", "1d", 0.5, 0.5, 0.5]], "relaxed_in": "r²SCAN", "starting_structure": "a calculated one from the Alexandria database"}, "ground_state": {"method": "r²SCAN", "program": "dft", "energy_above_hull_meV_per_atom": 14, "magnetic_order": "antiferromagnetic"}, "notes_on_the_results": {"notes": ["The electrons settled in another state when they were calculated again."]}, "run_times": {"this_calculation": ["r²SCAN single point with electric field gradients, 2 runs (6 atoms, 1,800 k-points, spin-polarised, 800 eV cutoff): 4.9 to 5.7 min each on 16 vCPUs (AMD EPYC)."]}}